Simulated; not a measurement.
{"formula": "ZrCo2", "space_group": "Fd-3m", "property": "relaxed structure and ground state", "method": {"name": "optB86b-vdW", "program": "VASP 6.6.1", "in_general": "The crystal is relaxed with density functional theory in VASP, a plane-wave PAW code, using optB86b-vdW, a nonlocal van der Waals functional, with spin. DFT starts from a learned potential's guess (PET-MAD or PET-OMat) where that lies near the starting structure, and from the starting structure too where the guess goes far. A few collinear magnetic orders are tried wherever a moment survives, and the relaxation keeps the starting symmetry unless such an order lowers it. All this is at 0 K, for perfectly ordered crystals, without zero-point energy, spin–orbit coupling or a Hubbard U. VASP gives the energies, forces and stresses, and our own optimiser moves the atoms and the cell, with the stress corrected for the finite cutoff."}, "structure": {"origin_choice": 2, "cell": {"a": 6.845}, "sites": [["Zr", "8a", 0.125, 0.125, 0.125], ["Co", "16d", 0.5, 0.5, 0.5]], "relaxed_in": "optB86b-vdW", "starting_structure": "a measured one from the Crystallography Open Database", "before_relaxation": {"space_group": "Fd-3m", "origin_choice": 2, "cell": {"a": 6.933}, "sites": [["Zr", "8a", 0.125, 0.125, 0.125], ["Co", "16d", 0.5, 0.5, 0.5]]}}, "values": {"volume_Å3_per_atom": 13.36, "density_g_per_cm3": 8.66, "formation_energy_eV_per_atom": -0.352, "band_gap_eV": 0.0, "magnetic_order": "none"}, "measured": ["Measured at an unlisted temperature: a = 6.933 Å (Journal of Alloys and Compounds 356, 69, 2003; COD 1532069). The relaxed volume is 3.8% smaller."], "notes_on_the_results": {"notes": ["Relaxed ZrCo₂: space group Fd-3m, 6 atoms in the primitive cell, 13.36 Å³ per atom, 8.66 g/cm³", "Neighbours: Zr has 12 Co at 2.84 Å and 4 Zr at 2.96 Å. Co has 6 Co at 2.42 Å and 6 Zr at 2.84 Å [icosahedron].", "Formation energy: −0.352 eV per atom, from hcp Zr (space group P6_3/mmc) and ferromagnetic hcp Co (space group P6_3/mmc).", "Magnetism: no moments. Weak ones appear on a coarse mesh of k-points, but not on the finest.", "Band gap (optB86b-vdW): none, so it is a metal. The density of states at the Fermi level, averaged over about 0.1 eV, is 1.30 per eV per atom."]}, "run_times": {"this_calculation": ["VASP, optB86b-vdW single point, 16 runs: from 26 s (6 atoms, 4×4×4 k-mesh, spin-polarised, light settings) to 6.5 min (12 atoms, 256 k-points, spin-polarised, light settings) on 16 vCPUs, summing to 34 min.", "The learned potential PET-OMat, finite-difference Hessian to precondition DFT's relaxation, 2 runs (6 atoms): 10 s each on 4 vCPUs (AMD EPYC).", "VASP, optB86b-vdW relaxation, 2 runs (6 atoms, 6×6×6 k-mesh, spin-polarised): 2.7 min (2 steps) and 3.4 min (3 steps) on 16 vCPUs (AMD EPYC).", "VASP, optB86b-vdW single point with band energies (6 atoms, 8×8×8 k-mesh, bands at 68 k-points): 2.0 min on 16 vCPUs (AMD EPYC).", "Together these used 11 vCPU-hours."]}}